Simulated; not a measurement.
{"formula": "Na2MgCdCl6", "space_group": "R3", "property": "band gap", "method": {"name": "HSE06, without phonons or spin–orbit coupling, but for the values that name the coupling", "program": "our DFT code"}, "notes": ["HSE06's band edges were sought on its k-mesh, at points where the ground state's bands lie at or near their edges, and where its own levels pointed to a narrower gap. So a place that symmetry doesn't fix is usually taken from those bands, and is only rough.", "Coordinates of k are in the reciprocal axes of the conventional cell."], "values": {"band_gap_eV": 5.18, "gap_type": "indirect", "valence_top_at": "near k = (0.17, 0.17, 0.17)", "conduction_bottom_at": "Γ", "least_direct_gap_eV": 5.25, "least_direct_gap_at": "Γ", "band_gap_with_spin_orbit_eV": 5.16}, "structure": {"cell": {"a": 6.752, "c": 17.767}, "sites": [["Na", "3a", 0, 0, 0], ["Na", "3a", 0, 0, 0.497], ["Mg", "3a", 0, 0, 0.7009], ["Cd", "3a", 0, 0, 0.2028], ["Cl", "9b", 0.0461, 0.7115, 0.7748], ["Cl", "9b", 0.0534, 0.3538, 0.2782]], "relaxed_in": "r²SCAN", "starting_structure": "a calculated one from the Alexandria database"}, "ground_state": {"method": "r²SCAN", "program": "our DFT code", "energy_above_hull_meV_per_atom": 25, "band_gap_eV": 4.47, "magnetic_order": "none"}, "repeats": [{"of": "relaxation and ground state", "report": ["VASP relaxed Na₂MgCdCl₆ again in r²SCAN, from our DFT code's structure but with its own starting spins, with VASP's own PAW files and energies of the elements. Our DFT code's values are in brackets.", "It has space group R3, with a = 6.736 Å (6.752 Å), c = 17.748 Å (17.767 Å), and no atom shifted by more than 0.012 Å within the cell.", "Formation energy: −1.877 eV per atom (−1.880).", "Volume: 23.25 Å³ per atom (23.39).", "Gap in HSE06: 5.19 eV (5.18).", "Gap in r²SCAN: 4.48 eV (4.47).", "For the gap, VASP ran HSE06 on a coarse k-mesh. Its gap is corrected by the change in our DFT code's from that mesh to the ground state's, which is under 0.01 eV."], "run_times": {"this_calculation": ["The learned potential PET-OMat, finite-difference Hessian to precondition DFT's relaxation (10 atoms): 10 s on 4 vCPUs (AMD EPYC).", "Our DFT code, HSE06 single point with band energies (10 atoms, 16 k-points, bands at 2 k-points): 15 s on 16 vCPUs (Intel Xeon)."]}}, {"of": "a study of the band edges with spin–orbit coupling", "report": ["VASP calculated the crystal again in r²SCAN with spin–orbit coupling, self-consistently and with no atom moved. VASP's levels were taken at the k-points of our DFT code's edges. The bands without the coupling are our DFT code's, and so is the finding of which levels have opposed spins.", "Band gap with the coupling: 4.44 eV, indirect, from a point near k = (0.17, 0.14, 0.09) to Γ. At the conduction edge's k-point the direct gap is only 70 meV wider. Here k is in the reciprocal axes of the conventional cell.", "Without the coupling, neither edge is a threefold level that lies clear of the other bands, so no split-off energy is given.", "Spins at the valence edge: the band's two branches lie 16 meV apart. The edge is a valley away from the k-points at which time reversal makes them meet, so it has no linear coefficient.", "Spins at the conduction edge: the band's two branches lie within 1 meV of each other. Near Γ they have no splitting that is linear in k, or one with a coefficient under 0.05 eV Å."]}], "notes_on_the_results": {"notes": ["The gap with spin–orbit coupling is HSE06's, less the 0.02 eV that the coupling takes from the gap in r²SCAN on this structure."], "on_the_method": {"known_error": "In our tests on ten ionic halides to which it gave 4 to 6 eV, HSE06 was 1.1 to 2.6 eV narrower than the measured band gap."}}, "run_times": {"this_property": ["Our DFT code, HSE06 single point with band energies (10 atoms, 3×3×3 k-mesh, bands at 4 k-points): 9 s on 16 vCPUs (AMD EPYC).", "Our DFT code, r²SCAN+SOC single point with band energies (10 atoms, 50 k-points, with a search for the band edges over many further k-points): 10 s on 16 vCPUs (AMD EPYC).", "Together these used 5.1 vCPU-minutes.", "Of these, the runs added for a study of the band edges with spin–orbit coupling (methods run: r²SCAN+SOC) used 2.7 vCPU-minutes.", "A calculation may also rest on runs that weren't added for it."]}}